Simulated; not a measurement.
{"formula": "K2NiTeO6", "space_group": "R3", "property": "Bader charges", "method": {"name": "r²SCAN+U (U = 2.4 eV on Ni), with Bader's analysis of the density", "program": "our DFT code", "known_error": "In our tests on over 100 crystals, our DFT code's and VASP's mean charges of an element differed by 0.01 e in the median, and by about 0.3 e at most, in perchlorates, where our DFT code's match a calculation with all the electrons."}, "notes": ["A Bader charge is not an oxidation state: in a salt it's usually smaller, and in an alloy it also counts how the atoms share the space.", "Our own script averages the atoms' charges, and gives any maximum of the density on a bond between two like atoms of a non-metal or metalloid to those atoms.", "The values leave out spin–orbit coupling.", "The remaining notes are on the crystal's structure and ground state.", "In a compound of low-spin Fe, Co or Ni without moments, the gap in r²SCAN+U can be too wide as well as too narrow."], "structure": {"cell": {"a": 5.129, "c": 18.313}, "sites": [["K", "3a", 0, 0, 0], ["K", "3a", 0, 0, 0.2876], ["Ni", "3a", 0, 0, 0.4769], ["Te", "3a", 0, 0, 0.8081], ["O", "9b", 0.0036, 0.3906, 0.2014], ["O", "9b", 0.0087, 0.6153, 0.0837]], "relaxed_in": "r²SCAN+U (U = 2.4 eV on Ni)", "starting_structure": "a calculated one from the Open Quantum Materials Database"}, "values": {"mean_charges_e": {"K": 0.86, "Ni": 1.55, "Te": 3.36, "O": -1.11}, "mean_basin_volumes_Å3": {"K": 17.9, "Ni": 7.0, "Te": 8.9, "O": 14.4}}, "ground_state": {"method": "r²SCAN+U", "program": "our DFT code", "energy_above_hull_meV_per_atom": 61, "magnetic_order": "none"}, "run_times": {"this_property": ["Our DFT code, r²SCAN+U single point with Bader charges (10 atoms, 320 k-points): 34 s on 4 vCPUs (Intel Xeon)."]}}